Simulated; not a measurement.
{"formula": "KNaPb2As2", "space_group": "P3m1", "property": "orbital make-up of the electronic states", "method": {"name": "r²SCAN+rVV10, with Löwdin's projections of the states", "program": "our DFT code", "known_error": "In our tests on 61 crystals, our DFT code and VASP agreed within 0.05 eV on a centre and 1 point on a share nine times in ten, but another choice of orbitals often changes a share by 10 to 60% of itself, and typically moves a centre by 0.1 eV, or by 0.3 for an early metal's d and 0.7 for a metal's p."}, "notes": ["Our DFT code projects the states on free atoms' orbitals, made orthogonal by Löwdin's method, and our own script averages over energy, so counts and shares are approximate.", "A shell's centre is the mean energy of the middle 80% of its filled states, over all its element's atoms, and its marks are the means around their 10% and 90% points. Its count includes its share of the bonds, so a formally empty shell has one too.", "Energies are from the valence-band top, and states are counted down to −17 eV. A shell may have gaps between its marks, so its centre is a mean and needn't be a level. Weight in a distant band can pull a mark far out, and the centre too.", "The shares of the highest filled and the lowest empty state are means over any states that are degenerate with them. Those within 0.3 eV can differ, since a flatter band nearby can outweigh that state.", "The rest of the states lies in shells that aren't named, such as most elements' outer s, or in no orbital, as between the atoms. Most metals' empty p shells aren't projected on, so their neighbours' counts and shares take in part of that weight.", "These states are calculated without spin–orbit coupling, which would split Pb 6p, and could mix or swap the make-up of the band edges.", "The remaining notes are on the crystal's structure and ground state.", "The ground state's two gaps alone don't show whether spin–orbit coupling has inverted the bands.", "Without spin–orbit coupling, the gap in r²SCAN+rVV10 of a compound of Pb, Bi or Po can be far wider than the real one, as it is in PbTe and Bi₂Te₃.", "With spin–orbit coupling a gap in r²SCAN+rVV10 is usually too narrow, unless the bands are inverted, so it needn't be nearer the real one than the gap without."], "values": {"filled_shells": {"K 3p": {"electrons_per_atom": 6.0, "centre_eV": -15.02, "lower_mark_eV": -15.1, "upper_mark_eV": -14.9}, "Pb 6s": {"electrons_per_atom": 1.7, "centre_eV": -8.37, "lower_mark_eV": -11.5, "upper_mark_eV": -4.3}, "Pb 6p": {"electrons_per_atom": 2.3, "centre_eV": null, "lower_mark_eV": null, "upper_mark_eV": -1.2}, "As 4s": {"electrons_per_atom": 1.7, "centre_eV": -10.38, "lower_mark_eV": -11.9, "upper_mark_eV": -6.8}, "As 4p": {"electrons_per_atom": 3.8, "centre_eV": -2.27, "lower_mark_eV": -5.6, "upper_mark_eV": -1.0}}, "shares_within_0.3_eV_of_the_valence_band_top_percent": {"As 4p": 66, "Pb 6p": 15, "Pb 6s": 11, "As 4s": 1, "the rest": 7}, "shares_within_0.3_eV_of_the_conduction_band_bottom_percent": {"Pb 6p": 43, "As 4p": 20, "As 4s": 10, "Pb 6s": 7, "the rest": 19}, "shares_of_the_highest_filled_state_percent": {"As 4p": 71, "Pb 6s": 13, "Pb 6p": 9, "the rest": 6}, "shares_of_the_lowest_empty_state_percent": {"Pb 6p": 43, "As 4p": 15, "As 4s": 10, "Pb 6s": 9, "the rest": 24}}, "structure": {"cell": {"a": 4.234, "c": 11.655}, "sites": [["K", "1a", 0, 0, 0], ["Na", "1b", "1/3", "2/3", 0.4968], ["Pb", "1c", "2/3", "1/3", 0.2971], ["Pb", "1c", "2/3", "1/3", 0.7618], ["As", "1a", 0, 0, 0.642], ["As", "1b", "1/3", "2/3", 0.179]], "relaxed_in": "r²SCAN+rVV10", "starting_structure": "a calculated one from the Open Quantum Materials Database"}, "ground_state": {"method": "r²SCAN+rVV10", "program": "our DFT code", "energy_above_hull_meV_per_atom": 2, "magnetic_order": "none"}, "notes_on_the_results": {"notes": ["Part of Pb 6p lies far down, among the s bands, which pull its lower mark down to −8.7 eV, and can pull its centre too, which comes out at −2.76 eV, so neither is given as a value.", "The highest energy at which K 3p holds most of the states is −14.90 eV, and the next band begins 2.40 eV above that."]}, "run_times": {"this_property": ["Our DFT code, r²SCAN+rVV10 single point with density of states (6 atoms, 192 k-points, 1,125-point k-mesh for the density of states): 24 s on 16 vCPUs (Intel Xeon)."]}}